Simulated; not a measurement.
{"formula": "Pt3TeO8", "space_group": "P6_3mc", "property": "band gap", "method": {"name": "HSE06, without phonons or spin–orbit coupling, but for the values that name the coupling", "program": "dft", "known_error": "We have no test on such crystals, and in our tests on nine compounds of Pd, Pt or Ir without moments, none an oxide, fluoride or chloride, HSE06 missed the measured gap by 0.3 eV on average, either way."}, "notes": ["HSE06's band edges were sought on its k-mesh, at points where the ground state's bands lie at or near their edges, and where its own levels pointed to a narrower gap. So a place that symmetry doesn't fix is usually taken from those bands, and is only rough.", "The change that spin–orbit coupling makes to the gap is from HSE06 made self-consistent with it.", "Coordinates of k are in the reciprocal axes of the conventional cell."], "structure": {"cell": {"a": 6.279, "c": 8.968}, "sites": [["Pt", "6c", 0.1662, 0.8338, 0], ["Te", "2b", "1/3", "2/3", 0.2928], ["O", "2a", 0, 0, 0.1033], ["O", "2b", "1/3", "2/3", 0.896], ["O", "6c", 0.144, 0.856, 0.3797], ["O", "6c", 0.4748, 0.5252, 0.1276]], "relaxed_in": "r²SCAN", "starting_structure": "a calculated one from the Alexandria database"}, "values": {"band_gap_eV": 1.33, "gap_type": "indirect", "valence_top_at": "Γ", "conduction_bottom_at": "M", "least_direct_gap_eV": 1.57, "least_direct_gap_at": "near k = (0.28, 0, 0)", "band_gap_with_spin_orbit_eV": 1.41, "least_direct_gap_with_spin_orbit_eV": 1.57}, "ground_state": {"method": "r²SCAN", "program": "dft", "energy_above_hull_meV_per_atom": 129, "band_gap_eV": 0.4, "band_gap_with_spin_orbit_eV": 0.45, "magnetic_order": "none"}, "run_times": {"this_property": ["HSE06 single point with band energies, 2 runs (24 atoms): 32 s (18 k-points, bands at 2 k-points) and 73 s (75 k-points, bands at 5 k-points) on 16 vCPUs (AMD EPYC).", "HSE06+SOC single point with band energies (24 atoms, 18 k-points, bands at 2 k-points): 2.4 min on 32 vCPUs (AMD EPYC).", "Together these used 1.8 vCPU-hours."]}}